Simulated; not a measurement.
{"formula": "ZrTa2C", "space_group": "Cmmm", "property": "surface energy and work function", "of": {"face": "(1 1 0)", "termination": "half a plane of Zr, with Ta at 1.39 Å beneath it as cut"}, "method": {"name": "r²SCAN on a slab", "program": "dft", "known_error": "In our r²SCAN tests, work functions were 0.2 eV too low on average and up to 0.7 (37 faces of 16 crystals), and five elements' mean surface energies within 21% of measurement; compounds' are untested."}, "notes": ["The surface stress is rough: in our test on one face of a metal, it went from 0.8 to 1.9 N/m with the mesh and the thickness.", "The cut leaves half of one plane on each side, and a face that ends in a whole plane can have very different values.", "The cut breaks 39.0 Zr–Ta (3.23 to 3.26 Å), 6.5 Ta–Ta (2.79 Å) and 6.5 Zr–C (2.42 Å) bonds per nm², for the two new faces together.", "The slab is bare and stoichiometric. A learned potential (PET-OMat) chose its cut and starting positions, from which r²SCAN relaxed it. A reconstruction may have been missed, and no other thickness was tried.", "The values leave out spin–orbit coupling."], "structure": {"cell": {"a": 4.834, "b": 8.729, "c": 3.083}, "sites": [["Zr", "2a", 0, 0, 0], ["Ta", "4j", 0, 0.3296, 0.5], ["C", "2b", 0.5, 0, 0]], "relaxed_in": "r²SCAN", "starting_structure": "a calculated one from the Alexandria database", "slab": {"atoms": 32, "thickness_A": 16.9, "surface_cell": {"a": 3.08, "b": 9.98, "gamma": 90.0}}}, "values": {"surface_energy_J_per_m2": 2.7, "work_function_eV": 3.63, "tensile_surface_stress_averaged_over_directions_N_per_m": 1.4, "outer_atoms_move_out_from_slab_middle_A": {"Zr": -0.24}}, "ground_state": {"method": "r²SCAN", "program": "dft", "energy_above_hull_meV_per_atom": 67, "magnetic_order": "none"}, "notes_on_the_results": {"notes": ["Another cut of this face gives 2.71 J/m², as the mean of its two sides."]}, "run_times": {"this_property": ["The learned potential PET-OMat, first guess at the structure, which DFT may not use (4 atoms): 7 s on 4 vCPUs (AMD EPYC).", "The learned potential PET-OMat, screening and relaxations of candidate slabs, 3 runs (at most 112 atoms): from 28 s (1 face) to 2.1 min (13 faces) on 16 vCPUs (AMD EPYC), summing to 3.1 min.", "r²SCAN relaxation in a fixed cell (28 atoms, 60 k-points, cell with vacuum, 5 steps): 25 s on 16 vCPUs (AMD EPYC).", "r²SCAN relaxation in a fixed cell (16 atoms, 96 k-points, cell with vacuum, 6 steps): 5 s on one H100 GPU.", "r²SCAN single point, 4 runs: from 32 s (4 atoms, 3,402 k-points) to 2.0 min (28 atoms, 126 k-points, cell with vacuum) on 4 vCPUs, summing to 4.1 min.", "r²SCAN relaxation in a fixed cell, 2 runs (cell with vacuum): 33 s (16 atoms, 96 k-points, 5 steps) and 97 s (32 atoms, 48 k-points, 6 steps) on 16 vCPUs (Intel Xeon).", "r²SCAN single point (16 atoms, 216 k-points, cell with vacuum): 48 s on 16 vCPUs (Intel Xeon).", "r²SCAN single point, 3 runs: from 69 s (4 atoms, 3,240 k-points) to 3.9 min (32 atoms, 108 k-points, cell with vacuum) on 4 vCPUs (Intel Xeon), summing to 6.3 min.", "Together these used 2.4 vCPU-hours and 5 s of an H100.", "These runs were for 4 cuts of its faces together."]}}